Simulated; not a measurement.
{"formula": "SrLaAlO4", "space_group": "I4mm", "property": "Seebeck coefficient against doping and temperature", "of": {"carriers": "holes"}, "method": {"name": "Boltzmann equation at a constant relaxation time, on HSE06's bands with spin–orbit coupling, as our own script fitted them to its levels and r²SCAN's", "program": "The DFT code and BoltzTraP2 26.3.1", "known_error": "In our only tests with gaps over 1 eV in r²SCAN, on three oxides and TiCoSb, whose gaps reach 2.2 eV, it fell short of all 14 measured coefficients, typically by a third."}, "notes": ["BoltzTraP2 interpolated the bands from 166 k-points that symmetry leaves distinct, and misses further points near the edges by about 1 meV.", "Each mass is that of one parabolic band with as many holes and the same conductivity or Seebeck coefficient.", "The values without an axis are for grains of all orientations side by side.", "While one sign of carrier conducts, the coefficient depends on how the relaxation time changes with energy, and not on its length. The second set of values has scattering in proportion to the density of states, which in doped crystals missed measurements by more, nearly always falling short, and sometimes had the wrong sign.", "Doping only moves the Fermi level in the static crystal's bands, which is crude at 10²¹ per cm³. Phonon drag and polarons are left out, and whether the crystal can be so doped or so heated isn't calculated.", "The remaining notes are on the crystal's structure and ground state.", "The gap in r²SCAN is typically 20 to 30% too narrow, by our tests."], "caution": "Some of these results are doubtful; see the notes after them.", "structure": {"cell": {"a": 3.766, "c": 12.512}, "sites": [["Sr", "2a", 0, 0, 0], ["La", "2a", 0, 0, 0.2838], ["Al", "2a", 0, 0, 0.6365], ["O", "2a", 0, 0, 0.4795], ["O", "2a", 0, 0, 0.8028], ["O", "4b", 0, 0.5, 0.1461]], "relaxed_in": "r²SCAN", "starting_structure": "a calculated one from the Materials Project"}, "values": {"net_doping_per_cm3": [1e+18, 1e+19, 1e+20, 1e+21], "seebeck_coefficient_microvolt_per_K": {"300 K": [693, 495, 303, 136], "600 K": [787, 589, 392, 200], "900 K": [837, 638, 440, 246]}, "seebeck_coefficient_with_scattering_by_density_of_states_microvolt_per_K": {"300 K": [595, 398, 210, 88], "600 K": [716, 518, 322, 145], "900 K": [776, 578, 380, 190]}, "seebeck_coefficient_by_axis_microvolt_per_K": {"a": {"300 K": [702, 504, 313, 141], "600 K": [799, 601, 403, 212], "900 K": [853, 655, 457, 263]}, "c": {"300 K": [684, 486, 294, 130], "600 K": [774, 576, 378, 186], "900 K": [815, 617, 419, 223]}}, "conductivity_over_relaxation_time_1e18_per_ohm_m_s": {"300 K": [0.016, 0.16, 1.5, 15], "600 K": [0.013, 0.13, 1.3, 13], "900 K": [0.011, 0.11, 1.1, 10]}, "conductivity_over_relaxation_time_by_axis_1e18_per_ohm_m_s": {"a": {"300 K": [0.011, 0.11, 1.1, 11], "600 K": [0.011, 0.11, 1.1, 10], "900 K": [0.0093, 0.093, 0.93, 9.0]}, "c": {"300 K": [0.024, 0.24, 2.4, 21], "600 K": [0.019, 0.19, 1.9, 17], "900 K": [0.015, 0.15, 1.4, 13]}}, "fermi_level_below_the_valence_band_top_eV": {"300 K": [-0.13, -0.07, -0.01, 0.07], "600 K": [-0.34, -0.22, -0.1, 0.04], "900 K": [-0.57, -0.39, -0.21, -0.02]}, "conductivity_mass_in_electron_masses": {"300 K": [1.8, 1.8, 1.8, 1.9], "600 K": [2.1, 2.1, 2.1, 2.2], "900 K": [2.5, 2.5, 2.6, 2.7]}, "seebeck_mass_in_electron_masses": {"300 K": [4.7, 4.7, 4.8, 5.3], "600 K": [4.9, 4.9, 4.9, 4.8], "900 K": [4.8, 4.8, 4.8, 4.7]}, "highest_power_factor_over_relaxation_time_1e10_W_per_m_K2_s": {"300 K": 27, "600 K": 51, "900 K": 63}, "doping_at_that_power_factor_per_cm3": {"300 K": 9e+20, "600 K": 1e+21, "900 K": 1e+21}, "seebeck_coefficient_at_that_power_factor_microvolt_per_K": {"300 K": 143, "600 K": 200, "900 K": 246}, "gap_of_these_bands_eV": 4.53}, "ground_state": {"method": "r²SCAN", "program": "dft", "energy_above_hull_meV_per_atom": 5, "magnetic_order": "none"}, "notes_on_the_results": {"notes": ["The bands are r²SCAN's, corrected by a fit to HSE06's own levels at 60 k-points. Near the edges the fit misses a point that is left out of it by about 2 meV, on average.", "The bands have a gap of 4.53 eV, against a gap of 3.52 eV in r²SCAN with spin–orbit coupling. HSE06 places f bands only roughly, so these results would be unreliable if the narrow f bands of La lay near a band edge, which this calculation doesn't tell.", "Within 0.3 eV of their top, the valence bands have maxima at a point near k = (0.25, 0, 0.01) (4 valleys, in one spin–orbit branch), at a point near k = (0.24, 0, 0) (4 valleys, in one spin–orbit branch, 0.05 eV lower), at the zone-boundary point k = (0.5, 0.5, 0) (one valley, 0.06 eV lower), at the zone-boundary point k = (0, 0, 1) (one valley, 0.18 eV lower) and further off at other points. Here k is in the reciprocal axes of the conventional cell. Valleys with a barrier of under 15 meV between them count as one. Where the coupling parts the spins, a valley that is named for a point may lie beside it.", "The highest power factor is sought among the dopings of 10¹⁷ to 10²¹ per cm³ that give the coefficient the carriers' own sign, and leave the Fermi level within 0.5 eV of the gap. At 600 and 900 K it is still rising at one of those limits.", "The remaining notes are on the crystal's structure and ground state.", "The crystal lies 5 meV per atom above another structure of this formula, one from our own calculations in space group C2/m."]}, "run_times": {"this_property": ["r²SCAN+SOC single point with band energies, 3 runs (7 atoms, 100 k-points): from 14 s (bands at 19 k-points) to 20 s (bands at 48 k-points) on 4 vCPUs (AMD EPYC), summing to 48 s.", "r²SCAN+SOC single point with band energies (7 atoms, 100 k-points, bands at 150 k-points): 15 s on 16 vCPUs (AMD EPYC).", "Gaussian-process model of a hybrid's correction to the bands, 3 runs: 2 to 3 s each on 4 vCPUs (AMD EPYC), summing to 7 s.", "HSE06+SOC single point with band energies, 2 runs (7 atoms, 75 k-points, light settings): 24 s (bands at 20 k-points) and 43 s (bands at 28 k-points) on 16 vCPUs (AMD EPYC).", "BoltzTraP2, band interpolation and Boltzmann transport (7 atoms, 12 bands, 166 irreducible k-points): 11 s on 4 vCPUs (AMD EPYC).", "BoltzTraP2, band interpolation and search for valleys (7 atoms, 12 bands, 166 irreducible k-points): 6 s on 4 vCPUs (AMD EPYC).", "Together these used 27 vCPU-minutes."]}}